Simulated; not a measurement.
{"formula": "La6Co2Ag", "space_group": "Immm", "property": "Bader charges", "method": {"name": "r²SCAN, with Bader's analysis of the density", "program": "our DFT code", "known_error": "In our tests on over 100 crystals, our DFT code's and VASP's mean charges of an element differed by 0.01 e in the median, and by about 0.3 e at most, in perchlorates, where our DFT code's match a calculation with all the electrons."}, "notes": ["Sites are numbered by element in the order of the structure's list, and are given only where an element's atoms differ by 0.05 e or more.", "A Bader charge is not an oxidation state: in a salt it's usually smaller, and in an alloy it also counts how the atoms share the space.", "Our own script averages the atoms' charges, and gives any maximum of the density on a bond between two like atoms of a non-metal or metalloid to those atoms.", "Electrons between the atoms, as in an electride, count as an atom's unless the density has a maximum there.", "The remaining notes are on the crystal's structure and ground state.", "r²SCAN puts the magnetic metals Cr, Fe and Co too low in energy beside many of their compounds, so one that has been made can seem unstable, most of all where that element is among its competing phases."], "values": {"mean_charges_e": {"La": 0.76, "Co": -1.48, "Ag": -1.58}, "charges_of_unlike_sites_e": {"La1": 0.56, "La2": 0.83, "La3": 0.88, "Co1": -1.42, "Co2": -1.54}, "mean_basin_volumes_Å3": {"La": 29.0, "Co": 22.6, "Ag": 36.6}}, "structure": {"cell": {"a": 9.393, "b": 10.408, "c": 10.474}, "sites": [["La", "8l", 0, 0.2913, 0.2057], ["La", "8m", 0.193, 0, 0.1682], ["La", "8n", 0.3099, 0.3283, 0], ["Co", "4g", 0, 0.1671, 0], ["Co", "4i", 0, 0, 0.3583], ["Ag", "2b", 0, 0.5, 0.5], ["Ag", "2d", 0.5, 0, 0.5]], "relaxed_in": "r²SCAN", "starting_structure": "a calculated one from the Alexandria database"}, "ground_state": {"method": "r²SCAN", "program": "our DFT code", "energy_above_hull_meV_per_atom": 27, "magnetic_order": "none"}, "run_times": {"this_property": ["Our DFT code, r²SCAN single point with Bader charges (18 atoms, 192 k-points): 34 s on 16 vCPUs (AMD EPYC)."]}}